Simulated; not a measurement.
{"material": "amorphous Si₀.₈B₀.₂O₁.₃₈N₀.₃₅ on InAs", "family": "amorphous insulators on silicon, germanium and other cubic channels", "design": {"channel": "InAs", "host": "Si", "guest": "B", "share": 0.2, "nitrogen": 0.2}, "what": "one periodic stack of amorphous Si₀.₈B₀.₂O₁.₃₈N₀.₃₅ and InAs(001), with two interfaces", "formula": "In48As40B13N25O100Si53", "method": "A stack is periodic, with two abrupt interfaces on InAs(001), and has no native oxide, interlayer, hydrogen or fixed charge. Both of the channel's faces end in In. The insulator has just enough extra anions to take the electrons of the faces' cut bonds. The insulator was melted and quenched between the faces by the learned potential PET-MAD, with every mass set to 25 u, under restraints that keep the channel whole, its back bonds free of anions, the anions apart and the film unpolarised. Then r²SCAN relaxed it for up to about eight steps at one k-point, with the channel's inner planes held, and lined up the two sides by the potentials at their atoms. The insulator's edges are medians over 6 cells of the glass alone, which PET-MAD quenched and r²SCAN relaxed. They are from PBE0 with 1/ε∞ of exact exchange, in one snapshot of PET-MAD's zero-point and 300 K vibrations. The channel's edges are HSE06's at r²SCAN's lattice, with the valence edge raised as spin–orbit coupling raises r²SCAN's. The code is our DFT code, but for the channel's lattice and spin–orbit shift and the glass's ε∞, which are VASP's.", "check_against_measurements": {"summary": "This method failed its check, against internal photoemission from one group on 12 channels and photoemission from seven groups on silicon. Between channels, a change in the insulator's conduction edge over the channel's valence edge was 0.68 eV off (root mean square), where 0.5 was allowed and predicting no change gives 0.70. A change of insulator was 0.69 eV off for electrons, against 0.64, and 0.87 for holes, against 0.92. Without silica, both were about twice as far off as predicting no change. Against internal photoemission, the conduction edges of insulators other than silica lay 0.5 eV too low on silicon, on average, and 0.5 eV too high on germanium. Barriers for holes were 0.7 eV too high on average, and Al₂O₃'s and HfO₂'s on silicon 0.9 to 2.3 eV too high. Nine of the alloy channels weren't compared, SiGe among them. The channel's gap, which the barrier for electrons subtracts, is unchecked, as are the density, the permittivity and the bonds.", "properties": {}}, "caveats": ["The potential feels no long-range field, and it sets where the ions near the interface end up, and so the interface's dipole. Melting eight pairs again in r²SCAN moved their mean barriers by up to 0.7 eV, and the standard errors leave that out.", "A stack has a gap if r²SCAN gives it over 0.3 eV at its one k-point. The others are averaged in, and the mean is unsound if they are the majority.", "By our own rule, a cell is partly crystallised if its cations' strongest Bragg peak is over half a perfect crystal's. Glassy ones have 0.15 to 0.4 of it, and some lie between.", "The hybrid's gaps of these glasses can miss those of real films by about 2 eV either way. Silica's is 9.9 eV against a measured 8.9 (Afanas'ev and Stesmans, 2000)."], "this_stack": {"electron_barrier_ev": null, "hole_barrier_ev": null, "r2scan_gap_at_one_k_point_ev": 0.243}, "mean_of_all_stacks": {"electron_barrier_ev": null, "hole_barrier_ev": null, "percent_with_a_gap": 40.0}, "partly_crystallised": false, "strongest_bragg_peak_of_the_cations": 0.188, "mean_atom_of_the_channel_faces": {"bonds_to_insulator_anions": 2.312, "bonds_to_insulator_cations": 0.125, "bonds_along_the_face": 0.0, "share_with_under_four_bonds": 0.0}, "largest_force_left_ev_angstrom": 0.068, "quench_ps": 13.8, "structure_from_learned_potential": {"lattice_angstrom": [[12.219, 0.0, 0.0], [0.0, 12.219, 0.0], [0.0, 0.0, 34.794]], "sites_fractional": [["In", 0.0074, 0.0182, 0.4306], ["In", 0.2573, 0.2342, 0.4465], ["In", 0.9688, 0.5175, 0.4318], ["In", 0.2749, 0.7671, 0.4256], ["In", 0.5094, 0.9991, 0.4215], ["In", 0.7037, 0.1963, 0.4423], ["In", 0.4664, 0.4988, 0.4472], ["In", 0.7416, 0.7941, 0.4449], ["As", 0.1204, 0.3763, 0.4023], ["As", 0.3703, 0.1363, 0.3909], ["As", 0.1283, 0.883, 0.3899], ["As", 0.3786, 0.6136, 0.3905], ["As", 0.6124, 0.3697, 0.4056], ["As", 0.8684, 0.141, 0.395], ["As", 0.6324, 0.8667, 0.3846], ["As", 0.8453, 0.6432, 0.3923], ["In", 0.0044, 0.2583, 0.3518], ["In", 0.2535, 0.0053, 0.348], ["In", 0.9943, 0.7475, 0.3507], ["In", 0.241, 0.4923, 0.3513], ["In", 0.5045, 0.2592, 0.3508], ["In", 0.7576, 0.0058, 0.3491], ["In", 0.4983, 0.743, 0.3477], ["In", 0.7409, 0.4939, 0.3529], ["As", 0.125, 0.125, 0.3073], ["As", 0.375, 0.375, 0.3073], ["As", 0.125, 0.625, 0.3073], ["As", 0.375, 0.875, 0.3073], ["As", 0.625, 0.125, 0.3073], ["As", 0.875, 0.375, 0.3073], ["As", 0.625, 0.625, 0.3073], ["As", 0.875, 0.875, 0.3073], ["In", 0.0, 0.0, 0.2634], ["In", 0.25, 0.25, 0.2634], ["In", 0.0, 0.5, 0.2634], ["In", 0.25, 0.75, 0.2634], ["In", 0.5, 0.0, 0.2634], ["In", 0.75, 0.25, 0.2634], ["In", 0.5, 0.5, 0.2634], ["In", 0.75, 0.75, 0.2634], ["As", 0.125, 0.375, 0.2195], ["As", 0.375, 0.125, 0.2195], ["As", 0.125, 0.875, 0.2195], ["As", 0.375, 0.625, 0.2195], ["As", 0.625, 0.375, 0.2195], ["As", 0.875, 0.125, 0.2195], ["As", 0.625, 0.875, 0.2195], ["As", 0.875, 0.625, 0.2195], ["In", 0.0, 0.25, 0.1756], ["In", 0.25, 0.0, 0.1756], ["In", 0.0, 0.75, 0.1756], ["In", 0.25, 0.5, 0.1756], ["In", 0.5, 0.25, 0.1756], ["In", 0.75, 0.0, 0.1756], ["In", 0.5, 0.75, 0.1756], ["In", 0.75, 0.5, 0.1756], ["As", 0.125, 0.125, 0.1317], ["As", 0.375, 0.375, 0.1317], ["As", 0.125, 0.625, 0.1317], ["As", 0.375, 0.875, 0.1317], ["As", 0.625, 0.125, 0.1317], ["As", 0.875, 0.375, 0.1317], ["As", 0.625, 0.625, 0.1317], ["As", 0.875, 0.875, 0.1317], ["In", 0.9973, 0.0073, 0.0866], ["In", 0.246, 0.2544, 0.0901], ["In", 0.0059, 0.4943, 0.0898], ["In", 0.2534, 0.7499, 0.0884], ["In", 0.5006, 0.0009, 0.0879], ["In", 0.7456, 0.253, 0.0849], ["In", 0.5122, 0.4912, 0.087], ["In", 0.7431, 0.757, 0.0907], ["As", 0.1541, 0.4025, 0.0457], ["As", 0.3608, 0.1212, 0.0485], ["As", 0.131, 0.8807, 0.0439], ["As", 0.4033, 0.6431, 0.0478], ["As", 0.6366, 0.382, 0.036], ["As", 0.888, 0.1457, 0.0391], ["As", 0.6518, 0.9002, 0.0457], ["As", 0.8554, 0.6071, 0.053], ["In", 0.0355, 0.2789, 0.0024], ["In", 0.2251, 0.0306, 0.9979], ["In", 0.9819, 0.7468, 0.0212], ["In", 0.3076, 0.515, 0.0004], ["In", 0.4813, 0.2557, 0.0086], ["In", 0.7838, 0.0045, 0.9944], ["In", 0.5389, 0.7646, 0.0051], ["In", 0.8022, 0.5251, 0.9859], ["O", 0.1787, 0.2808, 0.5098], ["O", 0.0498, 0.9848, 0.7953], ["O", 0.9007, 0.4313, 0.6824], ["Si", 0.5524, 0.1542, 0.6859], ["O", 0.9057, 0.8829, 0.6643], ["Si", 0.6028, 0.5157, 0.6404], ["Si", 0.3607, 0.0398, 0.82], ["N", 0.1252, 0.1244, 0.7385], ["O", 0.1247, 0.9174, 0.5554], ["O", 0.0877, 0.2627, 0.7994], ["O", 0.6378, 0.6503, 0.9775], ["Si", 0.8776, 0.5056, 0.5737], ["B", 0.1019, 0.3623, 0.8127], ["N", 0.3142, 0.9918, 0.9396], ["O", 0.5042, 0.126, 0.971], ["N", 0.8296, 0.5987, 0.5441], ["Si", 0.6151, 0.6424, 0.7755], ["N", 0.3821, 0.7098, 0.6001], ["O", 0.5529, 0.4042, 0.5262], ["Si", 0.2455, 0.0056, 0.8951], ["O", 0.6256, 0.1972, 0.8946], ["O", 0.9483, 0.759, 0.7298], ["Si", 0.2603, 0.6485, 0.9336], ["Si", 0.8886, 0.8675, 0.7106], ["Si", 0.5413, 0.7298, 0.5038], ["O", 0.33, 0.5782, 0.7051], ["Si", 0.9322, 0.0152, 0.7752], ["B", 0.5045, 0.3698, 0.679], ["O", 0.9585, 0.2734, 0.5058], ["O", 0.4825, 0.3484, 0.9138], ["Si", 0.1563, 0.0276, 0.7692], ["O", 0.1657, 0.6482, 0.5778], ["O", 0.2488, 0.0703, 0.8007], ["O", 0.49, 0.4599, 0.6561], ["Si", 0.0289, 0.0034, 0.5655], ["Si", 0.4931, 0.6417, 0.5815], ["O", 0.5644, 0.6981, 0.5486], ["Si", 0.1727, 0.195, 0.9325], ["Si", 0.5471, 0.3006, 0.75], ["N", 0.0887, 0.3958, 0.8518], ["Si", 0.8441, 0.2775, 0.5301], ["O", 0.0767, 0.6261, 0.5116], ["O", 0.2066, 0.4773, 0.5346], ["B", 0.649, 0.5763, 0.7153], ["Si", 0.0379, 0.2113, 0.7577], ["O", 0.9108, 0.9649, 0.5479], ["O", 0.8321, 0.1577, 0.5488], ["O", 0.6369, 0.3511, 0.7795], ["O", 0.7106, 0.5658, 0.7473], ["B", 0.4444, 0.1163, 0.5006], ["O", 0.3035, 0.2262, 0.9266], ["O", 0.6536, 0.4293, 0.6104], ["O", 0.3798, 0.8961, 0.4458], ["Si", 0.015, 0.5348, 0.7833], ["O", 0.0939, 0.1331, 0.4679], ["O", 0.5743, 0.6255, 0.6175], ["N", 0.4495, 0.0662, 0.6827], ["Si", 0.8296, 0.532, 0.6649], ["N", 0.4539, 0.8887, 0.9761], ["N", 0.1302, 0.4615, 0.6919], ["O", 0.8266, 0.7639, 0.9138], ["O", 0.3453, 0.0244, 0.8653], ["O", 0.0672, 0.8571, 0.4947], ["Si", 0.38, 0.9024, 0.4931], ["Si", 0.6632, 0.0711, 0.9042], ["O", 0.3541, 0.7453, 0.7489], ["O", 0.7151, 0.7374, 0.7822], ["O", 0.8816, 0.0987, 0.6663], ["O", 0.3692, 0.3689, 0.9761], ["O", 0.0187, 0.0047, 0.612], ["O", 0.0651, 0.12, 0.5456], ["O", 0.5351, 0.8945, 0.8509], ["Si", 0.3587, 0.8555, 0.9432], ["Si", 0.7498, 0.4955, 0.8851], ["O", 0.0517, 0.6948, 0.4507], ["B", 0.4584, 0.4287, 0.5467], ["Si", 0.1907, 0.767, 0.8589], ["O", 0.2357, 0.6679, 0.4726], ["O", 0.2483, 0.7647, 0.8165], ["O", 0.638, 0.2526, 0.5696], ["Si", 0.2952, 0.8263, 0.7782], ["O", 0.2338, 0.7515, 0.6435], ["Si", 0.807, 0.9392, 0.8459], ["O", 0.0558, 0.754, 0.8568], ["Si", 0.7229, 0.3281, 0.5951], ["O", 0.8856, 0.6413, 0.6832], ["O", 0.2606, 0.5392, 0.634], ["O", 0.509, 0.3883, 0.7176], ["O", 0.5421, 0.6234, 0.4763], ["O", 0.5895, 0.191, 0.729], ["O", 0.7384, 0.8259, 0.8533], ["O", 0.0132, 0.855, 0.926], ["O", 0.3731, 0.3543, 0.5449], ["Si", 0.6066, 0.2816, 0.5258], ["N", 0.9588, 0.6655, 0.9648], ["O", 0.8482, 0.5309, 0.619], ["Si", 0.0338, 0.8709, 0.8803], ["Si", 0.9715, 0.7868, 0.473], ["Si", 0.2551, 0.6551, 0.6107], ["N", 0.8226, 0.9456, 0.7966], ["N", 0.129, 0.1555, 0.9756], ["Si", 0.3594, 0.3467, 0.9297], ["Si", 0.9089, 0.9937, 0.6383], ["N", 0.0542, 0.5199, 0.9051], ["O", 0.2387, 0.6719, 0.8876], ["Si", 0.9155, 0.7859, 0.9461], ["O", 0.9742, 0.452, 0.9759], ["B", 0.1302, 0.6601, 0.4791], ["N", 0.6571, 0.41, 0.8646], ["O", 0.8684, 0.438, 0.8763], ["Si", 0.2718, 0.3777, 0.5158], ["Si", 0.7996, 0.033, 0.5604], ["O", 0.2146, 0.9081, 0.7565], ["Si", 0.468, 0.0143, 0.9525], ["O", 0.7677, 0.2532, 0.6295], ["Si", 0.729, 0.865, 0.7705], ["O", 0.418, 0.7834, 0.5077], ["Si", 0.7348, 0.7264, 0.8832], ["N", 0.7945, 0.0246, 0.6092], ["B", 0.8625, 0.6038, 0.5063], ["O", 0.4585, 0.1256, 0.8173], ["Si", 0.5974, 0.4152, 0.8191], ["Si", 0.112, 0.5578, 0.5496], ["O", 0.2606, 0.7724, 0.9522], ["O", 0.6926, 0.9987, 0.5363], ["O", 0.9424, 0.9696, 0.7316], ["Si", 0.3636, 0.7893, 0.6407], ["Si", 0.2363, 0.5244, 0.6792], ["O", 0.3675, 0.5876, 0.9477], ["N", 0.5017, 0.316, 0.8368], ["O", 0.9066, 0.8782, 0.4478], ["Si", 0.7685, 0.1272, 0.6428], ["Si", 0.6163, 0.9697, 0.4985], ["O", 0.728, 0.2829, 0.5017], ["O", 0.0134, 0.4945, 0.5699], ["B", 0.1506, 0.8932, 0.5184], ["Si", 0.032, 0.5538, 0.9523], ["B", 0.4993, 0.9055, 0.8878], ["O", 0.3961, 0.9138, 0.798], ["O", 0.3772, 0.9217, 0.6353], ["O", 0.417, 0.8348, 0.9008], ["Si", 0.4208, 0.675, 0.7161], ["Si", 0.9852, 0.4866, 0.864], ["O", 0.445, 0.524, 0.5658], ["O", 0.9637, 0.5622, 0.8241], ["O", 0.9305, 0.9379, 0.864], ["O", 0.3256, 0.3952, 0.4728], ["Si", 0.142, 0.4089, 0.8966], ["N", 0.4745, 0.0008, 0.5067], ["O", 0.608, 0.9194, 0.7794], ["N", 0.6484, 0.0421, 0.4576], ["O", 0.114, 0.451, 0.7861], ["N", 0.1742, 0.8973, 0.8779], ["O", 0.738, 0.0597, 0.942], ["O", 0.2519, 0.9131, 0.505], ["O", 0.9238, 0.1482, 0.773], ["O", 0.1567, 0.103, 0.8988], ["O", 0.8745, 0.8555, 0.9836], ["Si", 0.0086, 0.4338, 0.7099], ["N", 0.6267, 0.8317, 0.4882], ["B", 0.4608, 0.2375, 0.8106], ["O", 0.1037, 0.3064, 0.9233], ["O", 0.5187, 0.7283, 0.7991], ["O", 0.9992, 0.3235, 0.7352], ["B", 0.6564, 0.6273, 0.9397], ["O", 0.7605, 0.6124, 0.8615], ["O", 0.761, 0.8678, 0.7248], ["O", 0.5848, 0.5413, 0.8065], ["B", 0.4132, 0.9949, 0.6595], ["N", 0.5445, 0.9916, 0.9112], ["O", 0.8683, 0.7166, 0.4891], ["O", 0.165, 0.583, 0.9614], ["O", 0.3463, 0.1439, 0.4872], ["N", 0.8276, 0.3711, 0.5656], ["Si", 0.5679, 0.309, 0.8806], ["O", 0.5207, 0.2692, 0.6633], ["O", 0.6278, 0.702, 0.9104], ["O", 0.4367, 0.2719, 0.7741], ["O", 0.8884, 0.5172, 0.4827], ["Si", 0.0711, 0.1987, 0.5081], ["B", 0.9331, 0.6542, 0.7181], ["O", 0.7345, 0.0335, 0.8664], ["N", 0.5475, 0.6341, 0.7291], ["O", 0.2723, 0.4246, 0.9052], ["N", 0.9755, 0.5581, 0.7394], ["O", 0.5279, 0.1946, 0.5063], ["N", 0.7241, 0.531, 0.9319], ["O", 0.6593, 0.1012, 0.6662], ["Si", 0.5248, 0.8551, 0.8074], ["O", 0.4304, 0.7554, 0.6785], ["N", 0.691, 0.5395, 0.6773]]}, "structure_after_r2scan": {"lattice_angstrom": [[12.219, 0.0, 0.0], [0.0, 12.219, 0.0], [0.0, 0.0, 34.794]], "sites_fractional": [["In", 0.0028, 0.0088, 0.4325], ["In", 0.252, 0.2278, 0.4479], ["In", 0.962, 0.5101, 0.4349], ["In", 0.2707, 0.757, 0.4277], ["In", 0.5051, 0.9897, 0.422], ["In", 0.6999, 0.1858, 0.4425], ["In", 0.4616, 0.4876, 0.4503], ["In", 0.7397, 0.7854, 0.4465], ["As", 0.1166, 0.372, 0.4043], ["As", 0.3689, 0.1317, 0.3923], ["As", 0.1262, 0.8767, 0.3915], ["As", 0.3784, 0.6064, 0.3921], ["As", 0.6101, 0.3636, 0.4066], ["As", 0.8666, 0.1332, 0.3956], ["As", 0.6306, 0.8592, 0.3853], ["As", 0.8436, 0.639, 0.3933], ["In", 0.0021, 0.2551, 0.353], ["In", 0.2505, 0.0017, 0.3494], ["In", 0.9918, 0.7444, 0.3515], ["In", 0.2378, 0.489, 0.3527], ["In", 0.5011, 0.2557, 0.3518], ["In", 0.7531, 0.0009, 0.3498], ["In", 0.4937, 0.7385, 0.3484], ["In", 0.7376, 0.4908, 0.3538], ["As", 0.125, 0.125, 0.3073], ["As", 0.375, 0.375, 0.3073], ["As", 0.125, 0.625, 0.3073], ["As", 0.375, 0.875, 0.3073], ["As", 0.625, 0.125, 0.3073], ["As", 0.875, 0.375, 0.3073], ["As", 0.625, 0.625, 0.3073], ["As", 0.875, 0.875, 0.3073], ["In", 0.0, 0.0, 0.2634], ["In", 0.25, 0.25, 0.2634], ["In", 0.0, 0.5, 0.2634], ["In", 0.25, 0.75, 0.2634], ["In", 0.5, 0.0, 0.2634], ["In", 0.75, 0.25, 0.2634], ["In", 0.5, 0.5, 0.2634], ["In", 0.75, 0.75, 0.2634], ["As", 0.125, 0.375, 0.2195], ["As", 0.375, 0.125, 0.2195], ["As", 0.125, 0.875, 0.2195], ["As", 0.375, 0.625, 0.2195], ["As", 0.625, 0.375, 0.2195], ["As", 0.875, 0.125, 0.2195], ["As", 0.625, 0.875, 0.2195], ["As", 0.875, 0.625, 0.2195], ["In", 0.0, 0.25, 0.1756], ["In", 0.25, 0.0, 0.1756], ["In", 0.0, 0.75, 0.1756], ["In", 0.25, 0.5, 0.1756], ["In", 0.5, 0.25, 0.1756], ["In", 0.75, 0.0, 0.1756], ["In", 0.5, 0.75, 0.1756], ["In", 0.75, 0.5, 0.1756], ["As", 0.125, 0.125, 0.1317], ["As", 0.375, 0.375, 0.1317], ["As", 0.125, 0.625, 0.1317], ["As", 0.375, 0.875, 0.1317], ["As", 0.625, 0.125, 0.1317], ["As", 0.875, 0.375, 0.1317], ["As", 0.625, 0.625, 0.1317], ["As", 0.875, 0.875, 0.1317], ["In", 0.9987, 0.0045, 0.086], ["In", 0.2483, 0.2513, 0.0893], ["In", 0.0082, 0.4922, 0.0891], ["In", 0.255, 0.7472, 0.0879], ["In", 0.503, 0.9977, 0.0874], ["In", 0.7497, 0.2478, 0.0846], ["In", 0.5126, 0.49, 0.0865], ["In", 0.7475, 0.7522, 0.0901], ["As", 0.1523, 0.3944, 0.0445], ["As", 0.3593, 0.113, 0.048], ["As", 0.1281, 0.8731, 0.0436], ["As", 0.4002, 0.6353, 0.0467], ["As", 0.6344, 0.372, 0.0354], ["As", 0.8862, 0.1369, 0.0375], ["As", 0.6509, 0.8924, 0.0451], ["As", 0.8531, 0.5979, 0.0522], ["In", 0.0331, 0.2702, 0.0006], ["In", 0.2245, 0.0181, 0.9972], ["In", 0.9803, 0.7367, 0.0201], ["In", 0.3061, 0.5018, 0.9996], ["In", 0.4794, 0.2425, 0.0062], ["In", 0.7826, 0.9901, 0.9931], ["In", 0.5395, 0.7528, 0.0048], ["In", 0.7858, 0.5002, 0.9878], ["O", 0.1734, 0.2708, 0.5109], ["O", 0.0435, 0.9594, 0.7944], ["O", 0.8903, 0.4108, 0.6839], ["Si", 0.5401, 0.1282, 0.687], ["O", 0.8959, 0.8658, 0.6635], ["Si", 0.5914, 0.4955, 0.6408], ["Si", 0.3557, 0.0171, 0.8198], ["N", 0.1202, 0.1043, 0.7399], ["O", 0.1235, 0.9134, 0.5577], ["O", 0.0811, 0.2435, 0.8003], ["O", 0.6385, 0.634, 0.9789], ["Si", 0.8709, 0.489, 0.5746], ["B", 0.0949, 0.3439, 0.8129], ["N", 0.3099, 0.9757, 0.9396], ["O", 0.5015, 0.1085, 0.9706], ["N", 0.8296, 0.5876, 0.5463], ["Si", 0.6093, 0.6193, 0.7751], ["N", 0.3705, 0.6955, 0.6008], ["O", 0.5481, 0.3954, 0.5242], ["Si", 0.2413, 0.9897, 0.8947], ["O", 0.619, 0.1776, 0.8954], ["O", 0.9425, 0.7399, 0.7287], ["Si", 0.2561, 0.6324, 0.9336], ["Si", 0.8807, 0.8479, 0.7098], ["Si", 0.535, 0.721, 0.5054], ["O", 0.3212, 0.5551, 0.7048], ["Si", 0.9265, 0.9937, 0.7745], ["B", 0.5003, 0.3455, 0.6804], ["O", 0.9532, 0.2638, 0.5064], ["O", 0.4767, 0.3303, 0.912], ["Si", 0.1507, 0.0053, 0.7694], ["O", 0.1522, 0.6374, 0.5776], ["O", 0.2414, 0.0449, 0.8021], ["O", 0.4818, 0.4342, 0.6569], ["Si", 0.0244, 0.9963, 0.5674], ["Si", 0.4825, 0.6283, 0.5822], ["O", 0.5549, 0.6895, 0.5505], ["Si", 0.1683, 0.1798, 0.9324], ["Si", 0.5647, 0.2763, 0.7488], ["N", 0.083, 0.3802, 0.852], ["Si", 0.8376, 0.2651, 0.5299], ["O", 0.0745, 0.5937, 0.51], ["O", 0.207, 0.4597, 0.5414], ["B", 0.6406, 0.5545, 0.7151], ["Si", 0.0326, 0.1911, 0.7586], ["O", 0.9098, 0.9557, 0.5474], ["O", 0.8244, 0.1444, 0.5473], ["O", 0.6489, 0.3248, 0.7806], ["O", 0.7042, 0.545, 0.7467], ["B", 0.4399, 0.1088, 0.4992], ["O", 0.2989, 0.2106, 0.9266], ["O", 0.6414, 0.4127, 0.6093], ["O", 0.3736, 0.8886, 0.4462], ["Si", 0.0096, 0.5187, 0.7833], ["O", 0.0872, 0.1217, 0.47], ["O", 0.5593, 0.6062, 0.619], ["N", 0.4391, 0.0381, 0.6919], ["Si", 0.8202, 0.5111, 0.6655], ["N", 0.4481, 0.8736, 0.9769], ["N", 0.1209, 0.4394, 0.6917], ["O", 0.8357, 0.7371, 0.9111], ["O", 0.3429, 0.0077, 0.8656], ["O", 0.0655, 0.8349, 0.4996], ["Si", 0.3745, 0.8951, 0.4937], ["Si", 0.6585, 0.0516, 0.9034], ["O", 0.3458, 0.7199, 0.7502], ["O", 0.7087, 0.7156, 0.7824], ["O", 0.8582, 0.0791, 0.6674], ["O", 0.3678, 0.3549, 0.975], ["O", 0.008, 0.9964, 0.6137], ["O", 0.0594, 0.1141, 0.5482], ["O", 0.5298, 0.869, 0.8515], ["Si", 0.3528, 0.8389, 0.944], ["Si", 0.7426, 0.4776, 0.8849], ["O", 0.0487, 0.6821, 0.4523], ["B", 0.4547, 0.416, 0.5463], ["Si", 0.1828, 0.7503, 0.8593], ["O", 0.233, 0.6569, 0.4744], ["O", 0.2379, 0.7439, 0.8166], ["O", 0.6273, 0.2392, 0.5674], ["Si", 0.2882, 0.8043, 0.7785], ["O", 0.2218, 0.7377, 0.6441], ["Si", 0.802, 0.9224, 0.8449], ["O", 0.0477, 0.7389, 0.8586], ["Si", 0.7117, 0.3118, 0.5943], ["O", 0.8765, 0.6208, 0.6832], ["O", 0.2458, 0.526, 0.6337], ["O", 0.5315, 0.368, 0.7173], ["O", 0.5359, 0.6148, 0.4779], ["O", 0.604, 0.1681, 0.726], ["O", 0.7358, 0.8091, 0.8539], ["O", 0.0062, 0.853, 0.9261], ["O", 0.3735, 0.3369, 0.5456], ["Si", 0.6013, 0.2723, 0.5237], ["N", 0.9684, 0.6585, 0.9647], ["O", 0.84, 0.5087, 0.6199], ["Si", 0.0281, 0.8593, 0.88], ["Si", 0.9697, 0.7737, 0.4756], ["Si", 0.2419, 0.6427, 0.6109], ["N", 0.8162, 0.9245, 0.7958], ["N", 0.127, 0.1429, 0.9762], ["Si", 0.3547, 0.331, 0.9287], ["Si", 0.896, 0.9788, 0.6387], ["N", 0.0487, 0.5042, 0.9054], ["O", 0.232, 0.6559, 0.888], ["Si", 0.9157, 0.7723, 0.945], ["O", 0.9675, 0.4405, 0.9768], ["B", 0.1276, 0.6432, 0.4801], ["N", 0.6526, 0.389, 0.8646], ["O", 0.8629, 0.424, 0.8766], ["Si", 0.2684, 0.3647, 0.5185], ["Si", 0.7957, 0.0192, 0.5593], ["O", 0.2107, 0.8871, 0.756], ["Si", 0.4649, 0.9969, 0.952], ["O", 0.7507, 0.234, 0.6288], ["Si", 0.7224, 0.8428, 0.7702], ["O", 0.4126, 0.7765, 0.5085], ["Si", 0.7342, 0.709, 0.8833], ["N", 0.7862, 0.0083, 0.6077], ["B", 0.855, 0.5904, 0.5084], ["O", 0.4538, 0.1006, 0.8147], ["Si", 0.5983, 0.3908, 0.8183], ["Si", 0.1054, 0.5384, 0.5511], ["O", 0.2545, 0.7558, 0.953], ["O", 0.6883, 0.9858, 0.5355], ["O", 0.9348, 0.9505, 0.7306], ["Si", 0.3525, 0.7726, 0.6422], ["Si", 0.2255, 0.5045, 0.6789], ["O", 0.3657, 0.5745, 0.9473], ["N", 0.5028, 0.2899, 0.8349], ["O", 0.9076, 0.8679, 0.4507], ["Si", 0.7496, 0.1069, 0.6412], ["Si", 0.6119, 0.9594, 0.4981], ["O", 0.7236, 0.273, 0.5005], ["O", 0.0069, 0.4739, 0.5709], ["B", 0.1478, 0.8823, 0.5212], ["Si", 0.0281, 0.5401, 0.9524], ["B", 0.4952, 0.8839, 0.8882], ["O", 0.3897, 0.8891, 0.7991], ["O", 0.3679, 0.9055, 0.6395], ["O", 0.412, 0.8155, 0.9021], ["Si", 0.4118, 0.6517, 0.7166], ["Si", 0.9798, 0.4715, 0.8642], ["O", 0.4379, 0.5117, 0.5645], ["O", 0.9596, 0.5467, 0.8243], ["O", 0.9255, 0.9258, 0.863], ["O", 0.3188, 0.389, 0.4753], ["Si", 0.1362, 0.3939, 0.8965], ["N", 0.4705, 0.994, 0.5056], ["O", 0.6008, 0.8959, 0.7797], ["N", 0.648, 0.0294, 0.457], ["O", 0.1052, 0.4316, 0.786], ["N", 0.1691, 0.882, 0.8774], ["O", 0.7355, 0.0423, 0.9408], ["O", 0.2465, 0.905, 0.5057], ["O", 0.919, 0.1269, 0.7738], ["O", 0.1527, 0.0876, 0.8989], ["O", 0.8669, 0.839, 0.9824], ["Si", 0.0001, 0.4124, 0.7105], ["N", 0.6201, 0.8213, 0.4884], ["B", 0.465, 0.2115, 0.8078], ["O", 0.0992, 0.2919, 0.924], ["O", 0.5134, 0.7036, 0.7997], ["O", 0.9924, 0.3019, 0.7356], ["B", 0.6561, 0.6139, 0.9406], ["O", 0.747, 0.594, 0.8611], ["O", 0.7536, 0.8461, 0.7245], ["O", 0.5799, 0.5152, 0.8052], ["B", 0.4039, 0.973, 0.6659], ["N", 0.5413, 0.971, 0.9111], ["O", 0.8655, 0.7036, 0.4904], ["O", 0.164, 0.5616, 0.961], ["O", 0.3397, 0.136, 0.4878], ["N", 0.8178, 0.3559, 0.5658], ["Si", 0.5632, 0.2879, 0.8795], ["O", 0.4938, 0.2416, 0.6667], ["O", 0.6307, 0.6932, 0.9129], ["O", 0.4512, 0.2456, 0.7707], ["O", 0.8708, 0.5034, 0.4834], ["Si", 0.0656, 0.189, 0.5098], ["B", 0.9261, 0.6343, 0.7177], ["O", 0.728, 0.0162, 0.8652], ["N", 0.5388, 0.6117, 0.7293], ["O", 0.2673, 0.4088, 0.9046], ["N", 0.9689, 0.5396, 0.7394], ["O", 0.5245, 0.1878, 0.5017], ["N", 0.7191, 0.5155, 0.9319], ["O", 0.6336, 0.077, 0.6594], ["Si", 0.5191, 0.8304, 0.8079], ["O", 0.4185, 0.7344, 0.6796], ["N", 0.6816, 0.5192, 0.6769]]}, "definitions": "The barrier for holes is the channel's valence edge less the insulator's, and that for electrons is the insulator's conduction edge less the channel's. By our own rule, the glass's valence edge passes over one filled level for every 20 anions, which in oxides usually puts it 0.2 to 0.7 eV under the highest, and with nitrogen can put it further. Its conduction edge passes over up to as many empty levels that are spread over fewer than ten atoms.", "notes_on_the_results": {"why_null": "Most of this design's stacks have no gap, so charge can cross their interfaces and pin the line-up. The mean barriers are left null, as are those of each stack with no gap."}, "run_times": ["r²SCAN and HSE06 on the channel's crystal in our DFT code (8 atoms): 52 s on 16 vCPUs (AMD EPYC).", "melt, quench and vibrations of the glass with PET-MAD, 6 runs (123 atoms): 1,423 to 1,888 s each on 4 vCPUs (AMD EPYC, Intel Xeon).", "r²SCAN relaxation of the glass in our DFT code, 6 runs (123 atoms): 105 to 310 s each on 16 vCPUs (AMD EPYC, Intel Xeon).", "levels of the glass in our DFT code, once with HSE06 and twice with dielectric-dependent PBE0, 6 runs (123 atoms): 286 to 684 s each on 16 vCPUs (AMD EPYC, Intel Xeon).", "melt and quench of the insulator on the channel with PET-MAD, 10 runs (279 atoms): 1,120 to 1,779 s each on 16 vCPUs (AMD EPYC).", "r²SCAN relaxation of the stack in our DFT code, 10 runs (279 atoms): 307 to 1,328 s each on 16 vCPUs (AMD EPYC, Intel Xeon)."]}